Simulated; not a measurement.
{"formula": "NiPt2Zn8", "space_group": "Immm", "property": "plasma frequency and Fermi velocity", "method": {"name": "r²SCAN", "program": "The DFT code and BoltzTraP2 26.3.1", "known_error": "In our tests on 28 metals, its plasma frequencies missed the measured ones by 13% in the median and were mostly too high, most of all in the magnets Fe and FeSn, at 1.7 and 2.6 times the measured."}, "notes": ["BoltzTraP2 interpolated the bands from 1513 irreducible k-points. The sums over the Fermi surface are at 300 K, without spin–orbit coupling. The plasma frequency is Drude's, unscreened. All electrons are taken to have one mean free path λ, which isn't calculated. Correlations that make electrons heavier are left out."], "structure": {"cell": {"a": 4.051, "b": 6.718, "c": 11.36}, "sites": [["Ni", "2a", 0, 0, 0], ["Pt", "4i", 0, 0, 0.297], ["Zn", "4h", 0, 0.1975, 0.5], ["Zn", "4j", 0.5, 0, 0.1439], ["Zn", "8l", 0, 0.2838, 0.142]], "relaxed_in": "r²SCAN", "starting_structure": "a calculated one from the Alexandria database"}, "values": {"plasma_frequency_eV": 5.8, "rms_fermi_velocity_1e5_m_per_s": 8.36, "resistivity_times_mean_free_path_1e-16_ohm_m2": 12.9, "lowest_plasma_frequency_eV": 4.6, "highest_plasma_frequency_eV": 6.57, "resistivity_times_mean_free_path_along_best_axis_1e-16_ohm_m2": 10.4, "resistivity_times_mean_free_path_along_worst_axis_1e-16_ohm_m2": 19.1}, "ground_state": {"method": "r²SCAN", "program": "dft", "energy_above_hull_meV_per_atom": 38, "magnetic_order": "none"}, "notes_on_the_results": {"notes": ["The plasma frequency is 6.57 eV along a, 6.04 along b and 4.60 along c, with a root mean square of 5.80. On their own k-mesh, these sums have 0.26 states per eV and atom at the Fermi level.", "The resistivity times λ is 10.4 × 10⁻¹⁶ Ω m² along a, 11.8 along b and 19.1 along c, with a harmonic mean of 12.9."]}, "run_times": {"this_property": ["r²SCAN single point with band energies, 7 runs (11 atoms, 300 k-points): from 9 s (bands at 93 k-points) to 52 s (bands at 1,513 k-points) on 16 vCPUs, summing to 2.6 min.", "BoltzTraP2, band interpolation and Boltzmann transport, 4 runs (11 atoms, 6 bands): from 11 s (93 irreducible k-points) to 17 s (1,513 irreducible k-points) on 4 vCPUs (AMD EPYC), summing to 53 s.", "Together these used 45 vCPU-minutes."]}}